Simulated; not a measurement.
{"formula": "Rb2NpF7", "space_group": "C2/c", "property": "orbital make-up of the electronic states", "method": {"name": "r²SCAN+U (U = 1 eV on Np), with Löwdin's projections of the states", "program": "dft", "known_error": "We haven't tested it with a U on an f shell, and without a U another choice of orbitals often changes a share by 10 to 60% of itself, and typically moves a centre by 0.1 eV, or by 0.3 for an early metal's d and 0.7 for a metal's p."}, "notes": ["The DFT code projects the states on free atoms' orbitals, made orthogonal by Löwdin's method, and our own script averages over energy, so counts and shares are approximate.", "A shell's centre is the mean energy of the middle 80% of its filled states, over all its element's atoms, and its marks are the means around their 10% and 90% points. Its count includes its share of the bonds, so a formally empty shell has one too.", "What a shell has below the lowest energy that is counted, as in the 2s bands of N, O and F, is left out, so its count can be short.", "Energies are from the valence-band top, and states are counted down to −12 eV, or −17 for Rb 4p. A shell may have gaps between its marks, so its centre is a mean and needn't be a level. Weight in a distant band can pull a mark far out, and the centre too.", "The U lowers the filled states of the shell that it acts on and raises the empty ones, so these figures depend on its size.", "In reality the 5f states of Np are much changed by spin–orbit coupling and by correlation, which are left out, so their figures are only a rough guide.", "The shares of the highest filled and the lowest empty state are means over any states that are degenerate with them. Those within 0.3 eV can differ, since a flatter band nearby can outweigh that state.", "The rest of the states lies in shells that aren't named, such as most elements' outer s, or in no orbital, as between the atoms. Most metals' empty p shells aren't projected on, so their neighbours' counts and shares take in part of that weight.", "The d shell of Np is wide enough to take in part of the neighbours' states, so its weight in the filled states can be too high.", "These states are calculated without spin–orbit coupling, which would split Rb 4p.", "The remaining notes are on the crystal's structure and ground state.", "The ground state's moments on neptunium are the spins alone, without the orbital moments that spin–orbit coupling brings. The real moments on neptunium, and their order, may be quite different, or they may vanish.", "With spin–orbit coupling a gap in r²SCAN+U is usually too narrow, so it needn't be nearer the real one than the gap without.", "r²SCAN+U can choose the wrong magnetic order, or give one to a crystal that really has none."], "caution": "The crystal's structure or ground state is in some doubt; see the notes after the results.", "structure": {"cell": {"a": 14.023, "b": 6.952, "c": 8.078, "beta": 124.4}, "sites": [["Rb", "8f", 0.1717, 0.01, 0.115], ["Np", "4e", 0, 0.4734, 0.25], ["F", "4e", 0, 0.1559, 0.25], ["F", "8f", 0.0743, 0.3732, 0.0808], ["F", "8f", 0.1104, 0.2905, 0.7904], ["F", "8f", 0.1702, 0.3804, 0.4807]], "relaxed_in": "r²SCAN+U (U = 1 eV on Np)", "starting_structure": "a calculated one from the Alexandria database"}, "values": {"filled_shells": {"Rb 4p": {"electrons_per_atom": 6.0, "centre_eV": -7.47, "lower_mark_eV": -7.6, "upper_mark_eV": -7.1}, "Np 6d": {"electrons_per_atom": 1.3, "centre_eV": -3.62, "lower_mark_eV": -4.2, "upper_mark_eV": -2.6}, "Np 5f": {"electrons_per_atom": 3.3, "centre_eV": -1.53, "lower_mark_eV": -3.2, "upper_mark_eV": 0.0}, "F 2p": {"electrons_per_atom": 5.5, "centre_eV": -2.27, "lower_mark_eV": -3.7, "upper_mark_eV": -1.1}}, "shares_within_0.3_eV_of_the_valence_band_top_percent": {"Np 5f": 67, "F 2p": 31, "the rest": 2}, "shares_within_0.3_eV_of_the_conduction_band_bottom_percent": {"Np 5f": 83, "F 2p": 14, "Np 6d": 1, "the rest": 2}, "shares_of_the_highest_filled_state_percent": {"Np 5f": 66, "F 2p": 32, "the rest": 2}, "shares_of_the_lowest_empty_state_percent": {"Np 5f": 86, "F 2p": 12, "Np 6d": 1, "the rest": 2}, "other_spins_edge_below_the_valence_band_top_eV": 0.9, "other_spins_edge_above_the_conduction_band_bottom_eV": 1.06, "top_and_bottom_have_opposite_spins": false}, "ground_state": {"method": "r²SCAN+U", "program": "dft", "energy_above_hull_meV_per_atom": 0, "magnetic_order": "ferromagnetic", "kind_of_order_is_decided_in_this_method": false}, "notes_on_the_results": {"notes": ["The highest energy at which Rb 4p holds most of the states is −7.24 eV, and the next band begins 3.10 eV above that.", "The remaining notes are on the crystal's structure and ground state.", "The magnetic order is undecided, since the lowest states are too close to rank with confidence.", "The electrons with a U may settle in several states, and this is the lowest that a search found in this cell."]}, "run_times": {"this_property": ["r²SCAN+U single point with density of states (20 atoms, 5×5×5 k-mesh, 11×11×11 k-mesh for the density of states, spin-polarised): 14 min on 16 vCPUs (Intel Xeon)."]}}